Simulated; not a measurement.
{"formula": "CaAu2Bi", "space_group": "Fm-3m", "property": "relaxed structure and formation energy", "method": {"name": "r²SCAN", "program": "dft", "known_error": "On compounds other than oxides and halides in our tests, it missed measured formation enthalpies by 0.06 eV per atom and volumes by 1.6% on average. Its competing phases and elements may have used any of our builds. Put on one zero, their energies agreed within 0.13 meV per atom in nine of ten, but about one magnetic run in fifty ended in another state."}, "notes": ["A learned potential took the relaxation's first steps, and DFT finished it. No distortion of lower symmetry was looked for, except any that an order of spins or orbitals brings, so the crystal may be unstable against one.", "The values with spin–orbit coupling rest on a further run, with no atom moved. All the others leave it out. In our tests on four compounds of Pb, formation energies lay 0.12 eV per atom below measured enthalpies on average without the coupling, and 0.03 below with it.", "The hull is built from a list of measured and predicted phases of these elements, in the same method. Most of those were relaxed by a learned potential and then loosely by DFT, which in a few left the potential's cell as it was.", "In our tests the cohesive energies of 22 transition metals missed by 0.4 eV per atom on average, and a compound carries its elements' errors in proportion.", "Without spin–orbit coupling, which lowers free atoms of Tl, Pb, Bi and Po, the cohesive energy is too high.", "The states at the Fermi level are averaged over about 0.1 eV.", "The formation energy is relative to fcc Ca, fcc Au and rhombohedral Bi.", "Our list of phases has no other structure of this formula, so none was compared."], "values": {"formation_energy_eV_per_atom": -0.512, "energy_above_hull_meV_per_atom": 111, "cohesive_energy_eV_per_atom": 3.31, "band_gap_eV": 0.0, "states_at_fermi_level_per_eV_per_atom": 0.5, "unenhanced_sommerfeld_coefficient_mJ_per_K2_per_mol_of_atoms": 1.19, "density_g_per_cm3": 11.57, "volume_Å3_per_atom": 23.08, "magnetic_order": "none", "formation_energy_with_spin_orbit_eV_per_atom": -0.475, "band_gap_with_spin_orbit_eV": 0.0, "states_at_fermi_level_with_spin_orbit_per_eV_per_atom": 0.58, "dimensions_of_bonding": 3, "is_polar": false, "nearest_neighbours_Å": {"Au–Bi": 3.11, "Ca–Au": 3.11}, "neighbours": {"Ca": "8 Au at 3.11 Å and 6 Bi at 3.59 Å", "Au": "4 Bi at 3.11 Å, 4 Ca at 3.11 Å and 6 Au at 3.59 Å", "Bi": "8 Au at 3.11 Å and 6 Ca at 3.59 Å"}, "lowest_mixture_of_other_formulas": [{"formula": "CaAuBi", "space_group": "F-43m", "share_of_atoms": 0.6, "formation_energy_eV_per_atom": -0.813, "structure_is_from": "the Materials Project"}, {"formula": "CaAu6", "space_group": "C2/c", "share_of_atoms": 0.35, "formation_energy_eV_per_atom": -0.388, "structure_is_from": "OQMD"}, {"formula": "Bi", "share_of_atoms": 0.05}], "energy_above_that_mixture_meV_per_atom": 111}, "structure": {"cell": {"a": 7.174}, "sites": [["Ca", "4a", 0, 0, 0], ["Au", "8c", 0.25, 0.25, 0.25], ["Bi", "4b", 0.5, 0.5, 0.5]], "relaxed_in": "r²SCAN", "before_relaxation": {"source": "a calculated one from the Alexandria database", "space_group": "Fm-3m", "cell": {"a": 7.241}, "sites": [["Ca", "4a", 0, 0, 0], ["Au", "8c", 0.25, 0.25, 0.25], ["Bi", "4b", 0.5, 0.5, 0.5]]}}, "notes_on_the_results": {"notes": ["No lower state came from starting with parallel or opposed spins."]}, "run_times": {"relaxation_and_ground_state": ["The learned potential PET-MAD, first guess at the structure, which DFT may not use (4 atoms): 11 s on 4 vCPUs (Intel Xeon).", "r²SCAN single point, 9 runs: from 5 s (4 atoms, 7×7×7 k-mesh, light settings) to 17 s (8 atoms, 256 k-points, spin-polarised, light settings) on 4 vCPUs (AMD EPYC), summing to 71 s.", "r²SCAN relaxation, 2 runs (4 atoms, 4 steps): 8 s (432 k-points) and 15 s (13×13×13 k-mesh) on 4 vCPUs (AMD EPYC).", "r²SCAN single point with band energies (4 atoms, 8×8×8 k-mesh, bands at 96 k-points): 10 s on 4 vCPUs (AMD EPYC).", "r²SCAN single point with density of states (4 atoms, 12×12×12 k-mesh): 11 s on 4 vCPUs (AMD EPYC).", "r²SCAN+SOC single point with density of states (4 atoms, 12×12×12 k-mesh): 10 s on 16 vCPUs (AMD EPYC).", "Together these used 11 vCPU-minutes."]}}